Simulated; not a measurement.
{"formula": "LaFeGe2O7", "space_group": "P2_1/c", "property": "effective masses", "method": {"name": "r²SCAN+U without spin–orbit coupling or phonons, as the bare bands' conductivity masses, averaged over each edge's carriers at 300 K", "program": "The DFT code and BoltzTraP2 26.3.1"}, "notes": ["A carrier's mass is the harmonic mean over directions.", "The distance to the next band is the least at one k-point, among the states within 0.1 eV of the edge.", "The masses are averaged over magnetic domains.", "The moments are held in their order, which a real crystal may have lost at 300 K. Another order, even of nearly the same energy, can halve or double a heavy mass.", "Values are capped at 50 mₑ. A heavier mass is only rough, and the interpolation's noise can make it far too light.", "These masses can depend strongly on the U, and with the same U two codes differed by a quarter in one of our tests. Real carriers in such a crystal may hop as small polarons, which are left out.", "The remaining notes are on the crystal's structure and ground state.", "In our tests on oxides, the gap in r²SCAN with a U missed measured ones by 0.5 eV on average, and was about as often too wide as too narrow.", "r²SCAN+U can choose the wrong magnetic order, or give one to a crystal that really has none."], "caution": "Some of these results are doubtful; see the notes after them.", "structure": {"cell": {"a": 7.335, "b": 6.677, "c": 13.113, "beta": 117.28}, "sites": [["La", "4e", 0.239, 0.1467, 0.4764], ["Fe", "4e", 0.2135, 0.1041, 0.7325], ["Ge", "4e", 0.214, 0.6569, 0.4588], ["Ge", "4e", 0.2961, 0.5914, 0.7187], ["O", "4e", 0.0086, 0.6701, 0.9206], ["O", "4e", 0.1556, 0.6856, 0.1863], ["O", "4e", 0.2055, 0.0455, 0.873], ["O", "4e", 0.2195, 0.1048, 0.2786], ["O", "4e", 0.2504, 0.5061, 0.5784], ["O", "4e", 0.4094, 0.6788, 0.9837], ["O", "4e", 0.4385, 0.1275, 0.6985]], "relaxed_in": "r²SCAN+U (U = 2.5 eV on Fe)", "starting_structure": "a calculated one from the Materials Project"}, "values": {"electron_mass_mₑ": "over 50", "electron_masses_by_direction_mₑ": {"along b": "over 50", "at 16° from a": "over 50", "at 16° from the normal to the ab plane": "over 50"}, "electron_density_of_states_mass_mₑ": 26, "effective_density_of_conduction_states_at_300_K_per_cm3": 3.3e+21, "distance_to_the_next_conduction_band_of_its_spin_eV": 0.0, "hole_mass_mₑ": 17, "hole_masses_by_direction_mₑ": {"along b": 9.4, "at 5° from c": 24, "at 5° from the normal to the bc plane": 36}, "hole_density_of_states_mass_mₑ": 15, "effective_density_of_valence_states_at_300_K_per_cm3": 1.5e+21, "distance_to_the_next_valence_band_of_its_spin_eV": 0.0}, "ground_state": {"method": "r²SCAN+U", "program": "dft", "energy_above_hull_meV_per_atom": 3, "magnetic_order": "antiferromagnetic"}, "notes_on_the_results": {"notes": ["Electrons: 150 mₑ along b, 350 at 16° from a and 720 at 16° from the normal to the ab plane, with a harmonic mean of 270. Their density-of-states mass, with all bands and valleys, is 25.7 mₑ. At the edge's own wavevector, the next band of its spin lies 0.01 eV higher. Among the states within 0.1 eV of the edge, that vertical distance falls to zero.", "The magnetic cell is twice as large as the crystal's primitive cell. That folds the bands, so the next band can be the same one, brought from another wavevector."], "on_the_method": {"known_error": "We have no test on magnets or on bands as narrow as its electrons' and holes', whose masses depend strongly on the functional and the U, and whose real carriers often hop as small polarons."}}, "run_times": {"this_property": ["r²SCAN+U single point with band energies, 11 runs (88 atoms, 36 k-points, spin-polarised): from 2.5 min (bands at 2 k-points) to 7.9 min (bands at 108 k-points) on 16 vCPUs (AMD EPYC), summing to 65 min.", "BoltzTraP2, band interpolation and Boltzmann transport (88 atoms, 54 bands, 227 irreducible k-points): 12 s on 4 vCPUs (AMD EPYC).", "Together these used 17 vCPU-hours."]}}